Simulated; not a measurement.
{"formula": "TlCoIrCl6", "space_group": "C2", "property": "band gap", "method": {"name": "HSE06, without phonons or spin–orbit coupling, but for the values that name the coupling", "program": "dft", "known_error": "In our tests on 44 magnetic insulators of 3d metals, HSE06 missed the measured gap, mostly an edge of absorption, by 0.7 eV on average, and was usually too wide."}, "notes": ["Whether the gap is direct is judged in the zone of the magnetic cell, which is twice as large as the crystal's primitive cell and folds its bands.", "Excitations within a partly filled d shell can absorb light far below this gap.", "That is with the moments along c, and is only an estimate, since a magnet's band edges may be other states in the two methods.", "The remaining notes are on the crystal's structure and ground state.", "The crystal's structure is within 0.1 Å of space group P312.", "r²SCAN+U+rVV10 can choose the wrong magnetic order, or give one to a crystal that really has none.", "With a U, an order of the d orbitals can distort a crystal far more than it really does."], "caution": "The crystal's structure or ground state is in some doubt; see the notes after the results.", "values": {"band_gap_eV": 3.27, "gap_type": "indirect", "least_direct_gap_eV": 3.31, "band_gap_with_spin_orbit_eV": 3.03, "sizes_of_the_largest_moments_within_atomic_spheres_μB": {"Co": 2.68}}, "structure": {"cell": {"a": 6.168, "b": 10.753, "c": 7.103, "beta": 90.06}, "sites": [["Tl", "2a", 0, 0, 0], ["Co", "2b", 0, 0.6669, 0.5], ["Ir", "2b", 0, 0.3337, 0.5], ["Cl", "4c", 0.1347, 0.4944, 0.6912], ["Cl", "4c", 0.1708, 0.1837, 0.6904], ["Cl", "4c", 0.1879, 0.8227, 0.689]], "relaxed_in": "r²SCAN+U+rVV10 (U = 2.3 eV on Co)", "starting_structure": "a calculated one from the Alexandria database"}, "ground_state": {"method": "r²SCAN+U+rVV10", "program": "dft", "energy_above_hull_meV_per_atom": 38, "band_gap_eV": 2.13, "band_gap_with_spin_orbit_eV": 1.89, "magnetic_order": "antiferromagnetic", "kind_of_order_is_decided_in_this_method": false}, "notes_on_the_results": {"notes": ["The gap with spin–orbit coupling is HSE06's, less the 0.24 eV that the coupling takes from the gap in r²SCAN+U+rVV10 on this structure.", "The remaining notes are on the crystal's structure and ground state.", "The crystal's relaxation began in space group P312 with 9 atoms in the primitive cell, and didn't keep that symmetry.", "The magnetic order is undecided, since the lowest states are too close to rank with confidence."]}, "run_times": {"this_property": ["HSE06 single point with band energies (18 atoms, 18 k-points, bands at 6 k-points, spin-polarised): 2.5 min on 16 vCPUs (Intel Xeon)."]}}